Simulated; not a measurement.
{"formula": "NaCoPuCl6", "space_group": "P-31c", "property": "Bader charges", "method": {"name": "r²SCAN+U (U = 2.3 eV on Co and 1 eV on Pu), with Bader's analysis of the density", "program": "our DFT code", "known_error": "In our tests on over 100 crystals, our DFT code's and VASP's mean charges of an element differed by 0.01 e in the median, and by about 0.3 e at most, in perchlorates, where our DFT code's match a calculation with all the electrons."}, "notes": ["A Bader charge is not an oxidation state: in a salt it's usually smaller, and in an alloy it also counts how the atoms share the space.", "Our own script averages the atoms' charges, and gives any maximum of the density on a bond between two like atoms of a non-metal or metalloid to those atoms.", "The values leave out spin–orbit coupling.", "The remaining notes are on the crystal's structure and ground state.", "In our tests on five chlorides and bromides, the gap in r²SCAN with a U was up to 1.5 eV too narrow.", "With spin–orbit coupling a gap in r²SCAN+U is usually too narrow, so it needn't be nearer the real one than the gap without.", "r²SCAN+U can choose the wrong magnetic order, or give one to a crystal that really has none."], "caution": "The crystal's structure or ground state is in some doubt; see the notes after the results.", "values": {"mean_charges_e": {"Na": 0.9, "Co": 1.29, "Pu": 2.08, "Cl": -0.71}, "mean_basin_volumes_Å3": {"Na": 9.8, "Co": 10.7, "Pu": 20.6, "Cl": 32.1}}, "structure": {"cell": {"a": 6.703, "c": 12.074}, "sites": [["Na", "2b", 0, 0, 0], ["Co", "2c", "1/3", "2/3", 0.25], ["Pu", "2d", "2/3", "1/3", 0.25], ["Cl", "12i", 0.0303, 0.3656, 0.1323]], "relaxed_in": "r²SCAN+U (U = 2.3 eV on Co and 1 eV on Pu)", "starting_structure": "a calculated one from the Alexandria database"}, "ground_state": {"method": "r²SCAN+U", "program": "our DFT code", "energy_above_hull_meV_per_atom": 33, "magnetic_order": "antiferromagnetic", "kind_of_order_is_decided_in_this_method": false}, "notes_on_the_results": {"notes": ["The remaining notes are on the crystal's structure and ground state.", "The ground state's moments on plutonium are the spins alone, without the orbital moments that spin–orbit coupling brings. The real moments on plutonium, and their order, may be quite different, or they may vanish.", "The magnetic order is undecided, since the lowest states are too close to rank with confidence.", "An order of the f orbitals strains the crystal by up to 0.3%, which is averaged out in the structure that is given."]}, "run_times": {"this_property": ["Our DFT code, r²SCAN+U single point with Bader charges (18 atoms, 96 k-points, spin-polarised): 2.6 min on 16 vCPUs (Intel Xeon)."]}}